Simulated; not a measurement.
{"title": "H• breaking the Ge–Si dimer bond of (*Ge)₂(*SiF)GeF, from the Ge side, on Si₀.₅Ge₀.₅(100)-(2×1), with one F on each dimer atom", "sort": "a radical's attack on a dimer bond", "process": "chemical etching, by neutral molecules or atoms in a vacuum, with no ions, light or solvent", "equation": "(*Ge)₂(*SiF)GeF + H(g) → (*Ge)₂GeHF + *SiF•", "notation": "A star marks an atom that is bound to the rest of the solid, a dot a dangling bond, and (g) one molecule or atom in the gas.", "surface": "Si₀.₅Ge₀.₅(100)-(2×1), with one F on each dimer atom. It was made from the H-ended face, with F in place of each H.", "molecules": ["H, hydrogen atom"], "series": [{"series": "A radical breaks one of a surface atom's bonds (the surface: Si₀.₅Ge₀.₅(100)-(2×1), with one F on each dimer atom; the site: 1; the bond: to *SiF (a dimer bond); the atom's end groups: F; the atom's bonds to the solid: 3; the atom that the radical attacks: the reacting one)", "what_changes": "the etchant", "here": "H"}, {"series": "A radical breaks one of a surface atom's bonds (the etchant: H; the surface: Si₀.₅Ge₀.₅(100)-(2×1), with one F on each dimer atom; the site: 1; the atom's end groups: F; the atom's bonds to the solid: 3; the atom that the radical attacks: the reacting one; the kind of bond: one to the solid)", "what_changes": "the bond", "here": "to *SiF (a dimer bond)"}, {"series": "A radical breaks one of a surface atom's bonds (the etchant: H; the atom's end groups: F; the atom's bonds to the solid: 3; the atom that the radical attacks: the reacting one; the kind of bond: one to the solid)", "what_changes": "the surface and its site, and where an atom has unlike bonds the one that breaks", "here": "Si₀.₅Ge₀.₅(100)-(2×1), with one F on each dimer atom; site 1; (*Ge)₂(*SiF)GeF; bond to *SiF (a dimer bond)"}, {"series": "A radical breaks one of a surface atom's bonds (the etchant: H; the surface: Si₀.₅Ge₀.₅(100)-(2×1), with one F on each dimer atom; the site: 1; the atom's end groups at first: F; the atom that the radical attacks: the reacting one; the kind of bond: one to the solid; the earlier steps' gas: F₂)", "what_changes": "the number of earlier steps on that atom, and where an atom has unlike bonds the one that breaks", "here": "0, (*Ge)₂(*SiF)GeF, bond to *SiF (a dimer bond)"}, {"series": "A radical breaks one of a surface atom's bonds (the etchant: H; the surface: Si₀.₅Ge₀.₅(100)-(2×1), with one X on each dimer atom; the site: atom 52, (*Ge)₂(*SiX)GeX; the bond: to *SiX (a dimer bond); the atom's end groups: X; the atom's bonds to the solid: 3; the atom that the radical attacks: the reacting one)", "what_changes": "the halogen X", "here": "F"}], "method": {"slab": "The slab was cut from the bulk crystal, with 7 atomic layers and an H-capped back. The lowest 2 layers and their H are held. For this record DFT relaxed all but the 32 held atoms of the slab's 80 (Ge₂₈Si₂₈H₁₆F₈), in a periodic cell of 11.07 by 11.07 Å at 90° (1.22 nm²) that is 25 Å high.", "dft": "Plane-wave PAW DFT, with a cutoff of 570 eV (around which the plane waves fade out), a 2×2 mesh of k-points shifted from Γ by 0.5 and 0.5 of a step, Gaussian smearing of 0.01 eV and a dipole correction. Each gas is one molecule in a box, at the same cutoff. Structures were converged on r²SCAN+rVV10's own forces, to 0.03 eV/Å unless a doubt says otherwise, by our optimiser, in which a learned potential only chooses the next point. Each energy is then a single point with a search for lower electronic states, magnetic ones included. The values in HSE06-D3(BJ), rev-vdW-DF2 and RPBE are such single points on r²SCAN+rVV10's structures, and not those methods' own minima or saddles. RPBE has no dispersion term, so can put a state that dispersion binds, as it does a large adsorbed molecule, far too high.", "search": "Paths were searched with the potential PET-MAD (PET-MAD-S 1.6, learned from r²SCAN without spin), with D3(BJ) added. From 1 choice of reacting atoms it relaxed 101 poses with the bonds half made, tried to climb from 9 of them to saddles, and drove the bonds from 10 other starts, and found 3 paths, repeats included. The lowest paths, if any, were then tried in DFT. A lower path, or another reaction altogether, may exist. Any barrier between the gas and the path's start wasn't searched for in DFT. Beside those counts, a second search from 24 new starts, with another learned potential, offered DFT no further path. Paths that begin after some other reaction were refused. The lowest product was also sought by a second search, from new starts. Products with no other broken bond were also sought from every side of the bond. The searches for paths gave DFT none of this step. In a further try DFT led the etchant to the bond along 5 open lines, which PET-MAD had helped to choose. On a line, one of the etchant's atoms was held near points 0.2 Å apart while the rest relaxed roughly, and was then let go. Saddles were sought freely from the humps of any line that ended as asked. Of 5 starts, 1 gave the step's new bonds with no other change, and 4 took the etchant to another atom or bond. The path that is given came from that try.", "clusters": "A value “on a cluster” is the slab's in HSE06-D3(BJ), plus the named method's less HSE06-D3(BJ)'s on H13F2Ge5Si4, which is cut from each structure around the reacting atoms, with H on its 12 cut bonds. A gas is its own cluster. Those runs are the DFT code's, all-electron and scalar-relativistic, with the functionals in x2c-TZVPPall with added diffuse functions, and with no counterpoise correction. Whatever the cluster leaves out, such as most of a molecule's binding by dispersion, stays the hybrid's. As a test of the cut, the change from r²SCAN+rVV10 to HSE06-D3(BJ) in the reaction energy differs by 0.01 eV between cluster and slab, or 1% of that value. The lowest product has a cluster of its own, around its reacting atoms and any other changed bonds, which is cut from the surface before the step too. No test of that cut is given.", "zero_point_terms": "They are harmonic, from the vibrations of 9 atoms at and around the reacting bonds, with all the others held.", "warnings": "The optimiser's points go through the program's interface for dynamics, which can warn of a trajectory's energy whenever the search jumps to an unrelated structure. A real change of electronic state at a given structure shows against its single point, and is then listed as a doubt."}, "known_errors": ["For five abstractions of H from silanes and germane by H or Br atoms in the gas, whose measured activation energies are 0.03 to 0.22 eV, r²SCAN+rVV10 and HSE06-D3(BJ) gave no barrier, and CCSD(T) on r²SCAN+rVV10's paths was 67% too low, so all missed our mark. The highest step of one atom's removal didn't predict the measured activation energies of eight whole etches of Si and SiO₂, and missed our mark. Three of those, all by halogens or their atoms, had a stage for which no path to a stable product was found, and the other five were off by 0.8 eV on average (about 80%).", "In a random 44 steps with a whole barrier, a harder search from another seed moved that by a mean 0.04 eV (3%), and lowered no highest saddle by over 0.05 eV, but in two it found only a barrier 0.3 or 0.5 eV (5 or 48%) higher. Of eight with a partial or stray path, it lowered one by 1.05 eV (75% of those barriers' mean). Of 11 with no barrier, it gave a saddle in one. ", "Energies are electronic ones, extrapolated to no smearing, with no zero-point, thermal or entropy terms and no spin–orbit coupling. They hold for this slab and coverage, and the slab's size wasn't varied for this case."], "doubts": ["Semilocal DFT spreads an unpaired electron too widely, which usually lowers a radical's barriers, and can remove them.", "The alloy is one random arrangement, with each layer half Ge and every dimer Si–Ge, whereas Ge gathers at a real face."], "reacting_bonds": {"mechanism_searched": "The radical binds to the reacting Ge atom, and the bond parts. An attack on the bond's other atom is another step.", "site_and_mechanism": "directly", "bonds_to_form": ["Ge52–H81"], "bonds_to_break": ["Ge52–Si49"]}, "outcome": "No barrier was found along this path. DFT followed it to the reacted state. It starts 0.05 eV below the reactants apart, with the gas's nearest atom 2.7 Å from one of the surface's. The etchant was led in along one line, and was let go 2.0 Å from the atom at which it was aimed. From any point to a later one the energy rose by no more than 0.01 eV. A free etchant may well be drawn to another atom first.", "values": [{"quantity": "barrier from the path's start to its end", "definition": "No saddle was found, in r²SCAN+rVV10. The other methods didn't test that.", "eV": {"r²SCAN+rVV10": 0.0}}, {"quantity": "reaction energy", "definition": "The energy of the path's end less that of the reactants apart. It's negative where the step releases energy. The product is the minimum in which this path ends, and may not be the lowest.", "eV": {"r²SCAN+rVV10": -1.32, "HSE06-D3(BJ)": -1.23, "rev-vdW-DF2": -1.4, "RPBE": -1.1, "ωB97M-V on a cluster": -1.29}, "agreement": "The slab's 3 methods with dispersion agree on the sign, and span 0.17 eV, or 13% of r²SCAN+rVV10's value. RPBE, without dispersion, has the same sign as r²SCAN+rVV10.", "zero_point_term_to_add_eV": {"r²SCAN+rVV10": 0.18}}, {"quantity": "reaction energy to the lowest product found", "definition": "The same equation's energy, to the lowest product of a separate search over sites and conformers, which a learned potential proposed and DFT relaxed. No path to that product was calculated. This case's series take this value. Its route or site: directly. In it Si49 is bonded to F73, Si42 and Ge41; Ge52 is bonded to H81, F76, Ge44 and Ge45; H81 is bonded to Ge52.", "eV": {"r²SCAN+rVV10": -1.46, "HSE06-D3(BJ)": -1.36, "rev-vdW-DF2": -1.48, "RPBE": -1.11, "ωB97M-V on a cluster": -1.39}, "agreement": "The slab's 3 methods with dispersion agree on the sign, and span 0.12 eV, or 8% of r²SCAN+rVV10's value. RPBE, without dispersion, has the same sign as r²SCAN+rVV10."}], "states": {"about": "All of these are r²SCAN+rVV10's, unless a key names another method. An atom's number is its place in the cell, and a bonded neighbour is any atom within about 1.3 times the sum of the covalent radii, which at a saddle can be a mere contact. Energies count from the surface before the step, with any arriving gas far away. Stiff vibrations are the harmonic ones above 1300 cm⁻¹, of the atoms around the reacting bonds alone. Bader's charges are left out where their basins were doubtful, and on a slab with covalent bonds between like atoms, where their signs can mislead. Löwdin's are on another scale, and are too positive by the electrons that their orbitals miss, as their mean shows. Atoms' moments are Hirshfeld's. A slab's gap and edges are those of the whole thin slab at its k-points, surface states and underside included, so they aren't the material's own. Those points omit Γ, so they can overstate even the slab's gap, and serve only to compare states. The dipole is the whole cell's, and is positive where its positive end is on top.", "in_order": [{"state": "the surface before the step", "is": "a minimum", "lengths_Å": {"Ge52–Si49": 2.47}, "bonded_neighbours_Å": {"Si49": "F73 1.59, Si42 2.36, Ge41 2.39, Ge52 2.47", "Ge52": "F76 1.74, Ge44 2.44, Ge45 2.45, Si49 2.47"}, "loewdin_charges_e": {"Si49": 0.76, "Ge52": 0.58, "mean of all atoms": 0.04}, "gap_eV": {"r²SCAN+rVV10": 1.4, "HSE06-D3(BJ)": 1.82}, "band_edges_from_the_vacuum_eV": {"r²SCAN+rVV10": {"highest_filled": -7.02, "lowest_empty": -5.61}, "HSE06-D3(BJ)": {"highest_filled": -7.36, "lowest_empty": -5.54}}, "dipole_e_Å": -1.38}, {"state": "the arriving gas", "is": "an atom of H", "bonded_neighbours_Å": {"H81": "none"}, "loewdin_charges_e": {"H81": 0.0, "mean of all atoms": 0.0}, "moments_muB": {"molecule": 1.0, "H81": 1.0}}, {"state": "the path's start", "is": "no minimum, but the outer end of the line along which the etchant was led", "energy_eV": -0.05, "lengths_Å": {"Ge52–H81": 4.14, "Ge52–Si49": 2.47}}, {"state": "the path's end", "is": "a minimum", "energy_eV": -1.32, "lengths_Å": {"Ge52–H81": 1.53, "Ge52–Si49": 3.57}, "stiff_vibrations_per_cm": [2097], "bonded_neighbours_Å": {"Si49": "F73 1.59, Si42 2.33, Ge41 2.36", "Ge52": "H81 1.53, F76 1.78, Ge44 2.43, Ge45 2.44", "H81": "Ge52 1.53"}, "loewdin_charges_e": {"Si49": 0.79, "Ge52": 0.65, "H81": -0.01, "mean of all atoms": 0.04}, "moments_muB": {"cell": 1.0, "Si49": 0.45}, "gap_eV": {"r²SCAN+rVV10": 0.92, "HSE06-D3(BJ)": 1.29}, "dipole_e_Å": -1.23}]}, "structures": {"about": "Positions in Å of the reacting groups and the atoms that hold them, with the vacuum along +z. The minima and saddles are r²SCAN+rVV10's. The slab is periodic in its plane, so two bonded atoms may be printed a cell apart.", "the path's start": "Ge41 4.21 4.11 13.96; Si42 6.96 6.85 13.84; Ge44 6.84 1.40 13.95; Ge45 9.67 4.22 13.86; Si49 6.05 5.10 15.12; Ge52 7.77 3.33 15.11; F73 5.70 5.53 16.62; F76 8.23 2.96 16.75; H81 10.55 2.34 18.00", "the path's end": "Ge41 4.18 4.13 13.98; Si42 6.94 6.88 13.85; Ge44 6.85 1.39 13.95; Ge45 9.68 4.21 13.86; Si49 5.89 5.26 15.15; Ge52 8.39 2.71 15.28; F73 5.45 5.78 16.59; F76 7.48 3.72 16.44; H81 9.27 1.87 16.21"}, "run_times": ["r²SCAN+rVV10 relaxation, with the learned potential PET-MAD choosing the steps, 6 runs (80 to 81 atoms): 42 to 1,383 s each on 16 vCPUs (AMD EPYC, Intel Xeon).", "r²SCAN+rVV10 single point, with a search for lower electronic states, 8 runs (80 to 81 atoms): 64 to 628 s each on 16 vCPUs (AMD EPYC, Intel Xeon).", "search for the step's paths with the learned potential PET-MAD and D3(BJ), 2 runs (81 atoms): 773 to 1,826 s each on 16 vCPUs (AMD EPYC).", "starts for a second search with the learned potential PET-MAD and D3(BJ), 2 runs (81 atoms): 154 to 171 s each on 8 vCPUs (AMD EPYC).", "searches for saddles and their ends with a learned potential, and not DFT, 2 runs (81 atoms): 25 to 86 s each on one shared H100.", "r²SCAN+rVV10 relaxation of a molecule in the DFT code, with the learned potential PET-MAD choosing the steps (1 atoms): 28 s on 8 vCPUs (AMD EPYC).", "r²SCAN+rVV10 single point of a molecule in the DFT code, with a search for lower electronic states (1 atoms): 33 s on 8 vCPUs (AMD EPYC).", "r²SCAN+rVV10 search for saddles and their ends in the DFT code, with the learned potential PET-MAD choosing the steps, 2 runs (81 atoms): 1,596 to 11,933 s each on 16 vCPUs (AMD EPYC).", "search for the lowest product with the learned potential PET-MAD and D3(BJ), 2 runs (81 atoms): 98 to 278 s each on 16 vCPUs (AMD EPYC, Intel Xeon).", "rev-vdW-DF2 single point of a molecule in the DFT code, with a search for lower electronic states (1 atoms): 14 s on 8 vCPUs (AMD EPYC).", "RPBE single point of a molecule in the DFT code, with a search for lower electronic states (1 atoms): 9 s on 8 vCPUs (AMD EPYC).", "HSE06-D3(BJ) single point of a molecule in the DFT code, with a search for lower electronic states (1 atoms): 10 s on 8 vCPUs (AMD EPYC).", "rev-vdW-DF2 single point, with a search for lower electronic states, 5 runs (80 to 81 atoms): 61 to 238 s each on 16 vCPUs (AMD EPYC, Intel Xeon).", "RPBE single point, with a search for lower electronic states, 5 runs (80 to 81 atoms): 63 to 190 s each on 16 vCPUs (AMD EPYC, Intel Xeon).", "HSE06-D3(BJ) single point, with a search for lower electronic states, 3 runs (80 to 81 atoms): 21 to 26 s each on one H200.", "r²SCAN+rVV10 force constants by finite differences in the DFT code, 5 runs (80 to 81 atoms): 487 to 2,425 s each on 16 vCPUs (AMD EPYC, Intel Xeon).", "r²SCAN+rVV10 force constants by finite differences in the DFT code (1 atoms): 32 s on 8 vCPUs (AMD EPYC).", "search for open lines to the bond with the learned potential PET-MAD and D3(BJ) (81 atoms): 161 s on 16 vCPUs (Intel Xeon).", "r²SCAN+rVV10 search for a direct attack in the DFT code, with the learned potential PET-MAD choosing the steps, 5 runs (81 atoms): 1,403 to 2,434 s each on 16 vCPUs (Intel Xeon).", "first guesses at the step's saddles with the learned potential PET-MAD and D3(BJ) (81 atoms): 155 s on 16 vCPUs (AMD EPYC).", "relaxations with a learned potential, and not DFT (81 atoms): 23 s on one shared H100.", "checks of the proposed structures with the learned potential PET-MAD and D3(BJ) (81 atoms): 12 s on 8 vCPUs (AMD EPYC).", "search for an intact product with the learned potential PET-MAD and D3(BJ) (81 atoms): 331 s on 16 vCPUs (AMD EPYC).", "HSE06-D3(BJ) single point, with a search for lower electronic states, 2 runs (81 atoms): 572 to 1,037 s each on 16 vCPUs (AMD EPYC, Intel Xeon).", "single points of a molecule or a capped cluster in HSE06-D3(BJ), ωB97M-V, r²SCAN+rVV10, in a triple-zeta basis, in the DFT code, 4 runs (1 to 24 atoms): 4 to 141 s each on 8 vCPUs (AMD EPYC, Intel Xeon)."]}